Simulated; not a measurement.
{"formula": "ScFe3Ge2", "space_group": "P6/mmm", "property": "optical response and colour of a metal", "method": {"name": "r²SCAN", "program": "dft", "known_error": "In our tests on 21 metals, its reflectance near 633 nm missed the measured one by 4 percentage points in the median, but by 19 to 28 in copper, TiN and AuAl₂, and in an earlier test by 38 in VN."}, "notes": ["The spectrum is that of independent particles, without local fields or spin–orbit coupling. The free electrons' damping isn't calculated, but taken as 0.1 eV. The transitions between bands are smeared by 0.1 eV, and their lifetimes, which would smooth peaks and dips, are left out.", "A reflectance is a flat surface's at normal incidence, and the colour is that of its mirror reflection in daylight. They and ε are means over polarisations. The film is free-standing and has that mean ε, and the sunlight is AM1.5G. The sphere is far smaller than the wavelength, and a value for a range is a mean over photon energy. The dip is the lowest clear local minimum from 390 to 750 nm, and its place is only rough.", "These are the figures of the magnetic order that is given, and can change much with that order. The plasma energy and colour can be far off if the moments are false.", "The lowest plasmon is taken as the first energy at which ε₁ rises through zero with an ε₂ under 2, or under 5 if that zero is sharp. The strongest peak of energy loss can lie far higher. Over 8 eV ε₁ often grazes zero, so the plasmon can be many eV wide, and another zero could have counted. Its energy hasn't been tested against measurement.", "The remaining notes are on the crystal's structure and ground state.", "r²SCAN puts the magnetic metals Cr, Fe and Co too low in energy beside many of their compounds, so one that has been made can seem unstable, most of all where that element is among its competing phases.", "r²SCAN can give a metal moments that are too large, or that the real one lacks, and can choose the wrong order."], "values": {"unscreened_plasma_energy_of_free_electrons_eV": 1.62, "least_unscreened_plasma_energy_over_polarisations_eV": 1.44, "polarisation_of_plasmon_and_onset": "along c", "lowest_plasmon_eV": 17.46, "interband_onset_eV": null, "reflectance_percent": {"450 nm": 49, "550 nm": 50, "633 nm": 55, "650 nm": 54}, "permittivity_at_633_nm": {"ε1": -0.84, "ε2": 24}, "dip_in_reflectance": {"wavelength_nm": 400, "reflectance_percent": 43}, "interband_ε2": {"0.5 eV": 41, "0.75 eV": 52, "1 eV": 48, "1.25 eV": 38, "1.5 eV": 28, "2 eV": 22, "3 eV": 12, "5 eV": 9.7}, "plasmonic_quality_−ε1/ε2_at_633_nm": 0.04, "colour_CIELAB": {"L*": 77, "a*": 2, "b*": 2, "C*": 3}, "sunlight_absorbed_by_an_opaque_piece_percent": 44, "daylight_through_a_10_nm_film_percent": 24, "width_of_hyperbolic_range_eV": 0.0, "absorption_of_a_small_sphere_in_water_um2_per_um3": {"400 to 700 nm": 15, "700 to 1350 nm": 4.6}, "mean_interband_ε2_from_800_to_2500_nm": 43}, "structure": {"cell": {"a": 5.067, "c": 3.922}, "sites": [["Sc", "1a", 0, 0, 0], ["Fe", "3g", 0.5, 0, 0.5], ["Ge", "2c", "1/3", "2/3", 0]], "relaxed_in": "r²SCAN", "starting_structure": "a calculated one from the Alexandria database"}, "ground_state": {"method": "r²SCAN", "program": "dft", "energy_above_hull_meV_per_atom": 80, "magnetic_order": "antiferromagnetic"}, "notes_on_the_results": {"notes": ["The free electrons' plasma energy is 1.62 eV (1.4 across c and 1.9 along c). The plasmon is given for light polarised along c, where the crystal conducts best. That polarisation's ε₁ first rises through zero at 0.21 eV, but with an ε₂ of 62 that is too damped to count as a plasmon. The lowest zero that is sharp, or has little loss, is the plasmon at 17.46 eV.", "Up to 8 eV, the mean ε₂ of the transitions between bands has a local peak of 54 at 0.8 eV. For light polarised along c, the ε₂ of the transitions between bands is already over 1 at 0.3 eV, the lowest energy that is looked at, so no onset is given. A clear window, in which it stays under 1 just above the plasmon, is looked for only where the plasmon lies under 5 eV.", "At 633 nm, by axis, ε is 1.9 + 17i across c and −6.4 + 37i along c. Depending on the polarisation, it reflects 50% across c and 66% along c, a contrast of 16 points.", "The absorption of a small sphere of it in water has no strong, clear peak between 0.5 and 5 eV, but rises to 49 μm² per μm³ by 5 eV. The sphere's plasmon needs ε₁ near −3.5 and a small ε₂.", "From 3.46 eV to 5.05 eV, ε₁ is negative for one polarisation and positive for another, and that is the widest of several such stretches. But to count as hyperbolic it has to be larger in size than ε₂ in both, and no such range is 0.05 eV wide. Within that stretch it comes nearest at 4.40 eV, where ε is 2.5 + 9.6i across c and −2.2 + 7.7i along c.", "The remaining notes are on the crystal's structure and ground state.", "Another structure of this formula, one from Alexandria in space group P6_3/mmc, lies 37 meV per atom below the crystal."]}, "run_times": {"this_property": ["r²SCAN single point with independent-particle optics (12 atoms, 700 k-points, 182 bands, k·p interpolation between the k-points, spin-polarised): 2.8 min on 16 vCPUs (Intel Xeon)."]}}